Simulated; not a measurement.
{"formula": "PbS", "space_group": "Fm-3m", "property": "orbital make-up of the electronic states", "method": {"name": "r²SCAN+rVV10, with Löwdin's projections of the states", "program": "our DFT code", "known_error": "In our tests on 61 crystals, our DFT code and VASP agreed within 0.05 eV on a centre and 1 point on a share nine times in ten, but another choice of orbitals often changes a share by 10 to 60% of itself, and typically moves a centre by 0.1 eV, or by 0.3 for an early metal's d and 0.7 for a metal's p."}, "notes": ["Our DFT code projects the states on free atoms' orbitals, made orthogonal by Löwdin's method, and our own script averages over energy, so counts and shares are approximate.", "A shell's centre is the mean energy of the middle 80% of its filled states, over all its element's atoms, and its marks are the means around their 10% and 90% points. Its count includes its share of the bonds, so a formally empty shell has one too.", "Energies are from the valence-band top, and states are counted down to −17 eV. A shell may have gaps between its marks, so its centre is a mean and needn't be a level. Weight in a distant band can pull a mark far out, and the centre too.", "The shares of the highest filled and the lowest empty state are means over any states that are degenerate with them. Those within 0.3 eV can differ, since a flatter band nearby can outweigh that state.", "The rest of the states lies in shells that aren't named, such as most elements' outer s, or in no orbital, as between the atoms.", "These states are calculated without spin–orbit coupling, which would split Pb 6p, and could mix or swap the make-up of the band edges.", "The remaining notes are on the crystal's structure and ground state.", "The ground state's two gaps alone don't show whether spin–orbit coupling has inverted the bands.", "Without spin–orbit coupling, the gap in r²SCAN+rVV10 of a compound of Pb, Bi or Po can be far wider than the real one, as it is in PbTe and Bi₂Te₃.", "With spin–orbit coupling a gap in r²SCAN+rVV10 is usually too narrow, unless the bands are inverted, so it needn't be nearer the real one than the gap without."], "structure": {"cell": {"a": 5.941}, "sites": [["Pb", "4a", 0, 0, 0], ["S", "4b", 0.5, 0.5, 0.5]], "relaxed_in": "r²SCAN+rVV10", "starting_structure": "a measured one from the Crystallography Open Database"}, "values": {"filled_shells": {"Pb 6s": {"electrons_per_atom": 1.9, "centre_eV": -7.45, "lower_mark_eV": -9.8, "upper_mark_eV": -1.6}, "Pb 6p": {"electrons_per_atom": 1.5, "centre_eV": null, "lower_mark_eV": null, "upper_mark_eV": -1.8}, "S 3p": {"electrons_per_atom": 4.7, "centre_eV": -2.77, "lower_mark_eV": -5.8, "upper_mark_eV": -1.1}}, "shares_within_0.3_eV_of_the_valence_band_top_percent": {"S 3p": 63, "Pb 6s": 26, "Pb 6p": 8, "the rest": 3}, "shares_within_0.3_eV_of_the_conduction_band_bottom_percent": {"Pb 6p": 69, "S 3p": 6, "Pb 6s": 1, "the rest": 23}, "shares_of_the_highest_filled_state_percent": {"S 3p": 70, "Pb 6s": 29, "the rest": 2}, "shares_of_the_lowest_empty_state_percent": {"Pb 6p": 74, "the rest": 26}}, "ground_state": {"method": "r²SCAN+rVV10", "program": "our DFT code", "energy_above_hull_meV_per_atom": 0, "magnetic_order": "none"}, "notes_on_the_results": {"notes": ["Part of Pb 6p lies far down, among the s bands, which pull its lower mark down to −12.9 eV, and can pull its centre too, which comes out at −4.62 eV, so neither is given as a value."]}, "run_times": {"this_property": ["Our DFT code, r²SCAN+rVV10 single point with density of states (2 atoms, 9×9×9 k-mesh, 16×16×16 k-mesh for the density of states): 4 s on 4 vCPUs (AMD EPYC)."]}}